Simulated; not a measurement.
{"step": "CHC* → CH* + C*", "face": "ZrSi₂(021)", "about": "Part of a network of reactions for the thermal atomic layer deposition of ZrSi2 on itself. The slab was cut from the crystal at rev-vdW-DF2's lattice (a = 3.698, b = 14.789, c = 3.674 Å), and is 8.9 Å thick, with its lowest 56% of atoms held and Si outermost. In rev-vdW-DF2 it had the lowest surface energy, by only 2.8%, of 36 endings of 9 low-index faces that aren't polar, each in its smallest cell, at chemical potentials midway between those of the film's equilibria with its two neighbouring solids. In rev-vdW-DF2's tests of this slab with Cl, CO and an adatom, a finer k-mesh than the energies' moved an energy of adsorption by up to 0.02 eV (1.3%), a wider cell (where the site was the same) by 0.03 eV (2.3%), and more held layers by 0.10 eV (7.1%), where the percentages are of those energies' mean size. By rev-vdW-DF2's static energies this ending would take up more Si even at the film's Si-poor limit, so a lone fragment here binds to a face that would probably be partly covered.", "method": "Plane-wave PAW DFT in our DFT code. rev-vdW-DF2 made the structures and vibrations, from starts that learned potentials proposed, and r²SCAN+rVV10, optB88-vdW and RPBE are single points on those structures. optB88-vdW is close kin to rev-vdW-DF2, so their agreement shows little, and RPBE has no dispersion, so it binds large fragments too weakly. A star marks what is adsorbed. Each fragment is alone in its cell on a clean face, where a film that grows is crowded and rough. Energies are electronic, with no zero-point energy unless they say so. The slab is Zr18Si36, with its lowest 30 atoms held, in a cell of 0.92 nm² by 25 Å, with a dipole correction. Its k-mesh is 2×2 shifted for structures and 3×3 for energies, which are extrapolated from a Gaussian smearing of 0.2 eV. Each energy had a search for lower electronic states. rev-vdW-DF2's also tested for a magnet, and the other methods have spin only where it found one. Wavenumbers are with the slab held still, so by the reduced mass the stretch of a bond to one of its atoms is too low, by up to about half where that atom is much the lighter. Reactants and products are each at their lowest found, and apart, from runs that aren't among those timed here. Atoms count as bonded within 1.22 times the sum of their covalent radii plus 0.1 Å, and hollows of different stacking aren't told apart.", "search": "The learned potential PET-MAD began 18 scans and 40 guesses with the bonds half made, and refined the lowest, which it also tried at 24 other places. Another learned potential climbed from 32 copies of the lowest tops. DFT tried 2 of the lowest paths, and a lower one may exist. Moves between sites and conformers are taken to be faster than the step. One calculator jumped between all these structures, which is the likely cause of any warning on its trajectory's energy.", "known_errors": ["Against 15 barriers of small molecules on Ru, Rh, Ir and NiAl, derived from measurements (three are those of functionals that match molecular beams, one of them RPBE), the mean absolute error was 0.41 eV (46% of the mean size) in rev-vdW-DF2, 0.50 (55%) in r²SCAN+rVV10, 0.35 (39%) in optB88-vdW and 0.16 (18%) in RPBE. On average rev-vdW-DF2 put the 7 from the gas 0.56 eV (77%) too low, the 5 splittings on the surface 0.29 eV (31%) too low and the 3 recombinations 0.28 eV (22%) too high. In rev-vdW-DF2, 29 differences between them of over 0.2 eV (0.87 on average) were 58% off, and 86% had the right sign. So rev-vdW-DF2 missed our pass mark (0.2 eV and 25%, with differences under 50% off and 85% right in sign). RPBE met it. Trends between faces are barely tested. No measured case had a halogen, a precursor or a large ligand, or was on Mo or a silicide.", "A random 162 steps were searched again on PET-MAD alone, about three times as hard and from another seed. In rev-vdW-DF2 its top was over 0.1 eV lower (about 14% of a typical barrier) in 24, and that much higher in 11. Only 10 of the lower ones were converged saddles that lead to the products, and those were at most 0.5 eV lower.", "As a test of the program alone, VASP made r²SCAN+rVV10 single points on the same structures for 1099 steps of smaller fragments without spin. Its barriers differed from our DFT code's by a mean 0.004 eV (0.6% of their mean size), and by at most 0.03."], "outcome": "The top is a saddle that was converged on DFT's forces, with a negative curvature along its mode. DFT relaxations from its two sides gave the structures before and after it. Those could stop at 0.05 eV/Å, so either may be a shelf and no true minimum.", "top_above_the_reactants_eV": {"rev-vdW-DF2": 1.15, "r²SCAN+rVV10": 1.3, "optB88-vdW": 1.14, "RPBE": 1.21, "range": "0.16 eV, 13% of their mean size (0.16 eV without RPBE)"}, "reaction_energy_eV": {"rev-vdW-DF2": -0.7, "r²SCAN+rVV10": -0.84, "optB88-vdW": -0.69, "RPBE": -0.7, "range": "0.15 eV, 20% of their mean size (0.15 eV without RPBE)", "signs": "agree"}, "rates": {"about": "By transition-state theory, at kT/h over the highest in free energy of the top and the two sides, with no tunnelling, diffusion or count of equivalent paths. Where two fragments meet, a constant is per site, and is to be multiplied by both coverages. The adsorbate's atoms vibrate harmonically on a rigid slab, with imaginary modes and those under 50 cm⁻¹ raised to that, which understates the entropy of what is loosely bound.", "°C": [200, 300, 400], "forward": {"rev-vdW-DF2_zero_point_change_to_the_top_eV": -0.08, "rev-vdW-DF2_prefactor_over_the_top_at_300_°C_per_s": "7.8e+12", "log10_rate_constant_per_s": {"rev-vdW-DF2": [1.4, 3.5, 4.9], "r²SCAN+rVV10": [-0.1, 2.2, 3.8], "optB88-vdW": [1.5, 3.5, 5.0], "RPBE": [0.8, 2.9, 4.5], "range": [1.6, 1.3, 1.2], "range_without_RPBE": [1.6, 1.3, 1.2]}}, "backward": {"rev-vdW-DF2_zero_point_change_to_the_top_eV": -0.04, "rev-vdW-DF2_prefactor_over_the_top_at_300_°C_per_s": "7.5e+12", "log10_rate_constant_per_s": {"rev-vdW-DF2": [-6.5, -3.0, -0.6], "r²SCAN+rVV10": [-9.5, -5.6, -2.8], "optB88-vdW": [-6.3, -2.9, -0.5], "RPBE": [-7.1, -3.6, -1.1], "range": [3.2, 2.7, 2.3], "range_without_RPBE": [3.2, 2.7, 2.3]}}}, "in_rev-vdW-DF2": {"apart": {"CHC*": "C to 1 Si and 2 Zr; C to 1 Si and 1 Zr", "CH*": "C to 2 Si and 2 Zr", "C*": "C to 2 Si and 2 Zr"}, "along_the_path": {"before": {"eV_against_the_top_on_the_structures_mesh": -0.78, "parting_C1–C2_Å": 1.43, "bonded": "C to 2 Si and 2 Zr; C to 1 Si and 1 Zr"}, "top": {"eV_against_the_top_on_the_structures_mesh": 0.0, "parting_C1–C2_Å": 2.25, "bonded": "C to 2 Si and 2 Zr; C to 1 Si and 2 Zr"}, "after": {"eV_against_the_top_on_the_structures_mesh": -0.3, "parting_C1–C2_Å": 2.85, "bonded": "C to 2 Si and 2 Zr; C to 1 Si and 2 Zr"}}, "at_the_top": {"bonds_to_the_slab_Å": {"C1–Si(s)": [1.84, 1.87], "C1–Zr(s)": [2.32, 2.36], "C2–Si(s)": [1.89], "C2–Zr(s)": [2.3, 2.42]}, "own_bonds_Å": {"C2–H3": 1.1}, "bader_charge_e": -3.11, "bader_charges_e": {"C1": -1.96, "C2": -1.23, "H3": 0.07}, "work_function_eV": {"clean": 4.95, "with_it": 4.74}, "d_band_centre_of_the_bonded_atoms_when_clean_eV": 1.3, "largest_move_of_a_slab_atom_Å": 0.45, "wavenumbers_cm-1": "249i 331 353 392 525 656 746 788 3035", "structure_Å": "C1 0.00 0.00 0.29; C2 2.20 0.44 0.52; H3 2.39 0.14 1.56; Zr(s) -1.46 0.83 -1.32; Zr(s) 1.59 -1.09 -1.08; Si(s) -0.90 -1.60 0.17; Si(s) 0.81 1.68 0.23; Zr(s) 3.50 1.81 -0.99"}}, "run_times": ["a search for a fragment's poses with the learned potential PET-MAD (57 atoms): 80 s on 16 vCPUs (AMD EPYC).", "a search for a step's saddles with the learned potential PET-MAD (57 atoms): 235 s on 16 vCPUs (AMD EPYC).", "rev-vdW-DF2 search for a saddle and its ends in our DFT code, with the learned potential PET-MAD choosing the steps (57 atoms): 255 s on 16 vCPUs (AMD EPYC).", "rev-vdW-DF2 relaxation of a slab in our DFT code (54 atoms): 18 s on 16 vCPUs (AMD EPYC).", "rev-vdW-DF2 single point on a slab in our DFT code, with a search for lower electronic states, 3 runs (54 to 57 atoms): 11 to 102 s each on 16 vCPUs (AMD EPYC).", "r²SCAN+rVV10 single point on a slab in our DFT code, with a search for lower electronic states, 2 runs (54 to 57 atoms): 56 to 105 s each on 16 vCPUs (AMD EPYC, Intel Xeon).", "optB88-vdW single point on a slab in our DFT code, with a search for lower electronic states, 2 runs (54 to 57 atoms): 50 s each on 16 vCPUs (Intel Xeon).", "RPBE single point on a slab in our DFT code, with a search for lower electronic states, 2 runs (54 to 57 atoms): 16 to 68 s each on 16 vCPUs (AMD EPYC, Intel Xeon).", "searches for saddles and their ends with a learned potential, and not DFT (57 atoms): 23 s on one shared H100.", "rev-vdW-DF2 force constants of an adsorbate by finite differences in our DFT code (57 atoms): 231 s on 16 vCPUs (AMD EPYC)."]}